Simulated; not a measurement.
{"formula": "La4MgZn2", "space_group": "R-3m", "property": "magnetic ground state among collinear orders", "method": {"name": "r²SCAN", "program": "dft", "known_error": "On metals with no moment on V to Ni or in an f shell in our tests, it told rightly whether a magnet has a net moment or is an antiferromagnet in 4 of 7, gave moments to 7 of 18 that have no magnetic order, and made weak magnets' moments several times too large. Its competing phases and elements may have used any of our builds. Put on one zero, their energies agreed within 0.13 meV per atom in nine of ten, but about one magnetic run in fifty ended in another state."}, "notes": ["The moments are spins alone, and a site's is that within a sphere whose radius is about 0.4 of its atom's shortest bond.", "A label such as La1 counts that element's sites, in the structure's order.", "The polarisation is averaged over about 0.1 eV."], "caution": "Some of these results are doubtful; see the notes after them.", "structure": {"cell": {"a": 5.306, "c": 25.51}, "sites": [["La", "6c", 0, 0, 0.1344], ["La", "6c", 0, 0, 0.3876], ["Mg", "3a", 0, 0, 0], ["Zn", "6c", 0, 0, 0.2604]], "relaxed_in": "r²SCAN", "starting_structure": "a calculated one from the Alexandria database"}, "values": {"magnetic_order": "ferromagnetic", "kind_of_order_is_decided_in_this_method": false, "net_moment_μB_per_formula_unit": 0.39, "magnetisation_T": 0.022, "site_moments_μB": {"La1": 0.08}, "spin_polarisation_at_fermi_level_percent": 0, "list_of_orders": [{"order": "parallel spins", "energy_meV_per_magnetic_atom": 0}, {"order": "no moments", "energy_meV_per_magnetic_atom": 0.3}]}, "ground_state": {"method": "r²SCAN", "program": "dft", "energy_above_hull_meV_per_atom": 76}, "notes_on_the_results": {"notes": ["By their coarse meshes of k-points, the list's energies can be several meV off.", "The magnetic order is undecided, since the lowest states are too close to rank with confidence. One of them has no moments, and the values are for another. DFT often gives a metal weak moments that the real one lacks, so this one's may not be real.", "No state is clearly lower than this one, of those found from seven collinear starts. The list's distances and energies, per magnetic atom, are from rougher runs with fewer k-points, on the structure relaxed from parallel spins. With the full k-points, and relaxed only where that promised a gain, the best other state lies 0.5 meV per magnetic atom higher. One rougher run, whose opposed spins are slight within the atomic spheres, ended 0.3 meV per magnetic atom below parallel spins, and isn't counted among the other states. The atoms that count as magnetic here are half of the La."]}}